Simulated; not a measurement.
{"film": "TiSi2", "face": "C49-TiSi₂(021)", "precursor": "TiBr4", "co_reactants": ["SiH4", "H2"], "about": "A calculated cycle of thermal atomic layer deposition (ALD), in growth on one face of the film itself, so it says nothing of nucleation on another material. Its values are calculated, and use a measurement only where they say so. The precursor and the process may never have been tried, and volatility wasn't calculated. * marks an adsorbed species, (g) a gas and (s) a solid. Formulas show which atoms are joined, and no multiple bonds.", "caveat": "In rev-vdW-DF2's tests of this slab with Cl, CO and an adatom, a finer k-mesh than the energies' moved an energy of adsorption by up to 0.010 eV (0.7%), a wider cell (where the site was the same) by 0.01 eV (0.8%), and more held layers by 0.04 eV (3.3%), where the percentages are of those energies' mean size. By rev-vdW-DF2's static energies this ending would take up more Si even at the film's Si-poor limit, so a lone fragment here binds to a face that would probably be partly covered. The solid TiSi2 of a cycle's reactions is the usual form, against which this one's static energy is -0.015 eV an atom in rev-vdW-DF2. The film is taken to be this form of the crystal, though it may grow in another, or be amorphous.", "series": ["Thermal ALD on C49-TiSi₂(021) with SiH4 and then H2, in which the metal's precursor changes", "Thermal ALD on C49-TiSi₂(021) from TiBr4, in which the co-reactant changes", "Thermal ALD from TiBr4 and SiH4 and then H2, in which the film or its face changes"], "conditions": "TiBr4 at 10 Pa for 2 s, then SiH4 at 100 Pa for 10 s, then H2 at 100 Pa for 10 s, each followed by 5 s in vacuum.", "method": {"slab": "The slab was cut from the crystal at rev-vdW-DF2's lattice (a = 3.537, b = 13.585, c = 3.572 Å), and is 8.6 Å thick, with its lowest 56% of atoms held and Si outermost. In rev-vdW-DF2 it had the lowest surface energy, by only 0.1%, of 34 endings of 9 low-index faces that aren't polar, each in its smallest cell, at chemical potentials midway between those of the film's equilibria with its two neighbouring solids.", "dft": "Plane-wave PAW DFT in our DFT code. Each adsorbed fragment and each step was calculated alone on a slab about 11 to 14 Å wide. Learned potentials proposed poses and paths, and rev-vdW-DF2 gave the structures and the adsorbates' harmonic vibrations. r²SCAN+rVV10, optB88-vdW and RPBE are single points on those. optB88-vdW is close kin to rev-vdW-DF2, so their agreement shows little. RPBE has no dispersion, and can leave a molecule unbound on those structures, which acts as a false barrier to its landing, so its kinetics means little for bulky precursors.", "network": "The steps were listed by rule: the loss of each ligand, the scissions of small fragments, chosen transfers of H and of ligands, and the ways to volatile products. A step outside that list may be faster. A metal complex or silane that any of our cycles doses is taken only in the pose in which it lands, even where a step makes it on the face. Some have a form that is lower by 0.2 to about 2 eV, so such a step can be far too slow.", "rates": "Harmonic transition-state theory, on the adsorbates' own modes less a saddle's lowest, with those under 50 cm⁻¹ raised to that, and ideal gases with their full entropy. There's no tunnelling, and equivalent paths count once. Diffusion and a molecule's landing in its adsorbed state are assumed to have no barrier. An atom joins or leaves a solid, with no barrier, as a bare adatom. On a flat face a lone one usually lies well above the solid, so the last ligand may leave more easily at a real step or island. A metal atom can also do so with one of the face's O, as at a kink, and in a further run with one halogen. Either can give etching, which may or may not be real. Where DFT's layers of a compound film's own elements, or of Al or Zn, gather into islands, atoms also pass straight between those and the solids, which can speed etching as well as growth, though a step's values are a lone adatom's. Other atoms first have to leave theirs.", "simulation": "Our own mean-field rate equations, with 15 sites a nm² and nothing fitted to measurements, ran from the clean face for up to 100 cycles. Residues can go on building up for thousands, so even a growth that isn't marked as still changing may later fall, or stop. By-products never return, one with a metal, Si or B but no C or H leaves no faster than its vapour pressure in that functional allows (where it isn't also a reactant, and the calculated solids and 100 Pa of O2 can make it up; RPBE's is often many powers of ten above the others', and can give false etching), and the face keeps its structure. In a cycle, residues stay on top and block the face, and a solid that their chemical potentials favour is only noted. The precursor was also run by itself, on the steps that all its cycles on this face share, and once more with its metal's carbides, nitrides, oxides and phosphides free to grow and one atomic layer of the film within reach. Any carbon of its own can also become graphite, with no barrier, in a third such run, and in no other. In those three its own O, and its N except on a nitride, are crowded as its other fragments are. No other solid has a surface of its own, so the model can miss the growth of an oxide that ends a real window. The cycles ended sooner only where they repeated exactly, or were very slow to integrate. Any others are marked as still changing if their deposit varied by over 5% plus 0.005 atoms a nm² in the last 30, unless they swing. A swing's mean can depend on the time steps. The metal and each calculated compound of the film's two elements can grow, with no barrier to nucleation or to mixing, though a bare metal atom reaches a compound only through its pure solid, and one atomic layer of the earlier film can react in each cycle, or in the whole of a reactant's run by itself. Many windows rest on that depth. Si or B that nothing takes up stays adsorbed, so its dose limits itself by assumption. Bare foreign adatoms that are under 1e-20 a site name no solid, unless the face also holds islands of them, or bare carbon chains.", "crowding": "A fragment's binding weakens as in DFT's layers of it, or of one with the same two or more atoms other than H, and steeply beyond the densest, which a small cell can make too sharp for a large ligand. Any other, and NH3, is raised by the layer's spreading pressure times its van der Waals footprint, and if it's volatile by at most its binding. Any attraction in DFT's layers is left out, unless single atoms gather into islands. A gas with a calculated vapour pressure counts as volatile above 1e-4 Pa, a sharp switch that can itself start or stop the growth. Only this cycle's own layers lend their curves, so another cycle on this face may crowd the same fragment differently. A molecule that may lie on top of the layer takes almost no room, so one that evaporates slowly can pile up past a layer. A metal complex's saddle is raised as its reactants are, and any other by the mean of its two sides. There are no hydrogen bonds between unlike species, so NH3 and H2O are hindered too much. In 5678 of our rev-vdW-DF2 calculations of a fragment or a saddle in a layer of another, made after this rule was chosen, the mean rise was 0.52 eV, and 0.80 eV by this rule, whose mean error was 0.50 eV (77% of the rises' mean size). 40% of those layers were of O, CO, Cl or F, and 75% on pure metals. A full layer can jam, since a step's products need their whole size in it, which can give a false lack of growth. Growth can be very sensitive to those sizes: making one residue 7% smaller cut one cycle's a hundredfold, and giving fragments that differ only in H their own sizes, in place of one, moved some onsets by over 200 K, in several functionals alike. The model also assumes that H crowds only H, that bare metal atoms crowd only each other, that a co-reactant's own O, N, halogen, Si, B, Al or Zn species crowd only each other (but for O beside a halide or oxide precursor), and that all the rest crowd each other. In DFT's layers those groups do crowd each other. The assumption stands in for a real layer's defects and for reactions on top of it, so the groups' amounts can add up to more than a real face holds. One further run has a single group."}, "checks_against_measurements": ["This model missed our pass mark against published processes (70% of each outcome right, and temperatures within 50 K, better than guessing their median and 75% in order). So did an earlier version, whose cases guided its changes. It ran at its own doses, on flat faces, and is fitted to no case, but wasn't built blind to any. Growth counted, self-limited or not, at any temperature that the paper tried, unless one foreign solid stayed favoured. The figures are rev-vdW-DF2's. Its new cases are too few for a pass. Of 6 processes that grew the metal, it grew it in 3, but all of those are just old cases with one more dose. In 6 that grew an oxide or a nitride, it grew no metal, but nothing else either. For 7 precursors, its temperatures of decomposition were a mean 219 K from the published ones (42% of the absolute temperature; +162 K with its sign), or 120 K (23%; +40 K) if their carbon can become graphite, against 85 K for guessing their median. Many of the published ones are only upper bounds, and one is disputed. On the old cases, which are no test of the changes, it grew the metal in 19 of the 24 that did (RPBE in 4, and rev-vdW-DF2 in 2 if every adsorbate crowds every other), and wrongly in 3 of the 11 that didn't. It was off by 78 K (16%; +58 K) in 18 lowest reported temperatures of growth, against 47 K for guessing, and by 267 K (50%; +255 K) in 8 of decomposition, or 126 K (24%; +37 K) with graphite, against 86 K. Temperatures outside 50 to 650 °C count as those ends, and without graphite 9 of the 15 precursors didn't decompose below 650 °C. Most of the processes that grew the metal burn the ligands of Ru, Rh or Ir, and none confirms the model's growth from a chloride, or of a silicide or an aluminide.", "The model also missed our pass mark on published processes for Co, Cu, Ni, Pt, W and four nitrides, with no silicide or aluminide among them. They were listed beforehand, but the model was then changed after runs on closely related cycles, and a few weren't calculated. In rev-vdW-DF2 it grew the metal in 13 of 15 that did (7 if every adsorbate crowds every other, and 4 in RPBE), though two of those were only a Cu precursor's own decomposition. The count stayed at 13 until more of nitrogen's steps were added, which made it 14, but that came after these results had been seen, so the gain is no test. It grew the metal in just 2 of 12 more that had been set aside as poorer tests. It grew a conducting nitride in 2 of 10 that did, and only from 450 °C. Of 28 that gave an oxide, another nitride or nothing, it wrongly grew the conductor in 11 (4 with that crowding), and nothing in 14. With O₂ or O₃ as the only co-reactant, all 12 processes of Co, Cu, Ni and W really gave oxides, but it gave the metal in 7. It was off by a mean 122 K (23% of the absolute temperature; +89 K with its sign) in 11 lowest reported temperatures of growth, most of all on the nitrides, against 79 K for guessing their median. In 11 temperatures of decomposition, many only bounds and none on Cu or Ni, it was off by 264 K (51%; +264 K), or 135 K (26%; +84 K) with graphite, against 66 K. Those figures count as 650 °C the 2 that didn't grow below that, and the 7 that didn't decompose (1 with graphite).", "Against the tabulated enthalpies of 26 whole reactions of 12 precursors (halides, carbonyls and RuO₄), for each molecule of precursor, the mean absolute error was 1.57 eV (47% of the mean size) in rev-vdW-DF2, 1.59 (47%) in r²SCAN+rVV10, 1.94 (57%) in optB88-vdW and 1.76 (52%) in RPBE. Every one was too far uphill in every method, so the methods' spread doesn't show this error. VASP repeated three of them in all but RPBE, and was a further 0.05 to 0.36 eV uphill (2% to 13% of the error). In rev-vdW-DF2, 93 differences between them of over 0.3 eV (5.1 on average) were 15% off, and 95% had the right sign. So rev-vdW-DF2 missed our pass mark (0.5 eV and 15%). For 3 that burn two precursors' ligands, the mean absolute error was 5.53 eV (8.9% of the mean size) in rev-vdW-DF2, 4.46 (7.1%) in r²SCAN+rVV10, 5.67 (9.1%) in optB88-vdW and 4.88 (7.8%) in RPBE. So rev-vdW-DF2 missed our pass mark (the same).", "Against 15 barriers of small molecules on Ru, Rh, Ir and NiAl, derived from measurements (three are those of functionals that match molecular beams, one of them RPBE), the mean absolute error was 0.41 eV (46% of the mean size) in rev-vdW-DF2, 0.50 (55%) in r²SCAN+rVV10, 0.35 (39%) in optB88-vdW and 0.16 (18%) in RPBE. On average rev-vdW-DF2 put the 7 from the gas 0.56 eV (77%) too low, the 5 splittings on the surface 0.29 eV (31%) too low and the 3 recombinations 0.28 eV (22%) too high. In rev-vdW-DF2, 29 differences between them of over 0.2 eV (0.87 on average) were 58% off, and 86% had the right sign. So rev-vdW-DF2 missed our pass mark (0.2 eV and 25%, with differences under 50% off and 85% right in sign). RPBE met it. Trends between faces are barely tested. No measured case had a halogen, a precursor or a large ligand, or was on Mo or a silicide.", "Against 9 binding energies of H, O and small molecules on Ru, Rh and Ir, derived from measurements, the mean absolute error was 0.33 eV (29% of the mean size) in rev-vdW-DF2, 0.49 (43%) in r²SCAN+rVV10, 0.33 (29%) in optB88-vdW and 0.29 (25%) in RPBE. In rev-vdW-DF2, all of them were too strong. RPBE's error is mostly that of NH₃ and two alkanes, which it binds too weakly or not at all. In rev-vdW-DF2, 7 differences between them of over 0.2 eV (0.61 on average) were 25% off, and 100% had the right sign. So rev-vdW-DF2 missed our pass mark (0.2 eV and 25%, with differences under 50% off and 85% right in sign). Trends between faces are barely tested. No measured case had a halogen, a precursor or a large ligand, or was on Mo or a compound."], "this_network": {"fragments": 25, "steps": {"with a saddle": 27, "with no saddle on their lowest proposed path": 3, "with an estimated top": 4, "dropped, since a fragment of theirs falls apart by itself": 1}, "layers": 6}, "how_steps_are_given": "Each functional's list is the reaction energy and the barrier (electronic, in eV), and log10 of the rate constant per second at 200, 300 and 400 °C. All are for the bare face, and count from reactants that lie apart, so crowding changes them. A rate is the constant times each reactant's coverage, and a landing's is for one site at its dose's pressure. The bonds and the prefactor are rev-vdW-DF2's, and the prefactor goes with the electronic barrier at 300 °C. The lists of fastest steps rank only scissions, chosen transfers and desorption, and not additions or most other reverse steps, which may be faster.", "cycle": {"simulation": "rev-vdW-DF2's at 325 °C", "outcome": "self-limited growth", "its last cycle's balance for each Ti atom, to two figures, without traces but with side reactions, which an endless supply of gas can make huge": "TiBr4(g) + 3.9 SiH4(g) → TiSi2(s) + 1.9 SiBr2(g) + 7.8 H2(g) + 0.17 HBr(g)", "route": "One closed route along that cycle's net flows, for one unit of TiSi2. Others run beside it, so its net reaction needn't be the balance. On balance this route takes up no H2.", "net": {"reaction": "TiBr4(g) + 4 SiH4(g) → TiSi2(s) + 2 SiBr2(g) + 8 H2(g)", "electronic energy, and free energy at 200, 300 and 400 °C with each gas at 1 bar, in eV": {"rev-vdW-DF2": [2.36, -0.72, -1.29, -1.88], "r²SCAN+rVV10": [3.25, 0.17, -0.41, -1.0], "optB88-vdW": [2.93, -0.15, -0.73, -1.32], "RPBE": [2.92, -0.16, -0.73, -1.32]}, "agreement": "The functionals agree on the sign at 300 °C, where they differ by up to 0.88 eV, or 111% of its mean size.", "by_other_methods": {"about": "Enthalpy at 298 K, partly from measurement. The gases and the solid's free atoms are in each method, in Gaussians, with rev-vdW-DF2's vibrations. The atoms condense by their elements' measured enthalpies of sublimation (CRC Handbook, 2000), and a compound forms from its elements in rev-vdW-DF2. It has no spin–orbit coupling, whose lowering of a heavy atom would put deposition further downhill. No rate or simulation uses it. Against the tabulated enthalpies of 12 reductions of gaseous halides and oxides by H₂, the mean absolute error was 0.46 eV (20% of the mean size) in ωB97M-V, 0.55 (23%) in ωB97M(2) and 0.35 (15%) in CCSD(T). So ωB97M-V missed our pass mark (0.5 eV and 15%). On the 26 reactions by which the slabs' methods were checked, the mean absolute error was 0.72 eV (21% of the mean size) in ωB97M-V, 0.85 (25%) in ωB97M(2) and 0.32 (9.4%) in CCSD(T). On the 3 that burn ligands, the mean absolute error was 1.68 eV (2.7% of the mean size) in ωB97M-V, 1.68 (2.7%) in ωB97M(2) and 0.32 (2.1%) in CCSD(T) (on the 1 that gave a value). No scored case had Rh or Ir.", "enthalpy_at_25_°C_eV": {"CCSD(T)": 2.07, "ωB97M-V": 1.44, "ωB97M(2)": 2.24}}}, "doses": [{"dose": "TiBr4", "sum": "TiBr4(g) + 4 Si* → TiSi2(s) + 2 SiBr2(g)", "steps": [{"step": "TiBr4(g) → TiBr4*", "rev-vdW-DF2": [-0.54, 0.0, 3.6, 3.6, 3.5], "r²SCAN+rVV10": [-0.53, 0.0, 3.6, 3.6, 3.5], "optB88-vdW": [-0.66, 0.0, 3.6, 3.6, 3.5], "RPBE": [0.25, 0.25, -3.3, -2.5, -2.0]}, {"step": "TiBr4* → TiBr3* + Br*", "note": "Its top is the highest of several saddles.", "rev-vdW-DF2": [-1.57, 0.06, 11.7, 11.8, 11.9], "r²SCAN+rVV10": [-1.75, 0.05, 11.8, 11.9, 11.9], "optB88-vdW": [-1.42, 0.07, 11.6, 11.8, 11.8], "RPBE": [-0.56, 0.31, 9.1, 9.6, 10.0], "bonds_at_the_saddle": "Ti–Br 2.37 Å", "log10_prefactor": 12.3}, {"step": "TiBr3* → TiBr2* + Br*", "rev-vdW-DF2": [-0.2, 0.49, 7.9, 8.8, 9.4], "r²SCAN+rVV10": [-0.24, 0.59, 6.8, 7.9, 8.7], "optB88-vdW": [-0.06, 0.59, 6.9, 8.0, 8.7], "RPBE": [-0.42, 0.17, 11.4, 11.7, 11.9], "bonds_at_the_saddle": "Ti–Br 3.22 Å", "log10_prefactor": 13.1}, {"step": "TiBr2* → TiBr* + Br*", "rev-vdW-DF2": [-0.33, 0.28, 9.4, 9.9, 10.3], "r²SCAN+rVV10": [-0.36, 0.19, 10.4, 10.8, 11.0], "optB88-vdW": [-0.31, 0.25, 9.8, 10.2, 10.5], "RPBE": [-0.35, 0.02, 12.2, 12.2, 12.2], "bonds_at_the_saddle": "Ti–Br 3.42 Å", "log10_prefactor": 12.4}, {"step": "TiBr* → Ti* + Br*", "rev-vdW-DF2": [0.62, 1.03, 1.2, 3.1, 4.5], "r²SCAN+rVV10": [0.61, 1.15, -0.1, 2.0, 3.5], "optB88-vdW": [0.7, 1.04, 1.1, 3.1, 4.4], "RPBE": [0.83, 1.34, -2.1, 0.3, 2.1], "bonds_at_the_saddle": "Ti–Br 2.99 Å", "log10_prefactor": 12.2}, {"step": "Br* + Si* → SiBr*", "times": "2", "rev-vdW-DF2": [0.23, 0.78, 4.1, 5.5, 6.5], "r²SCAN+rVV10": [0.28, 0.92, 2.6, 4.3, 5.5], "optB88-vdW": [0.28, 0.86, 3.3, 4.9, 6.0], "RPBE": [-0.01, 0.61, 5.9, 7.0, 7.8], "bonds_at_the_saddle": "Si–Br 2.79 Å", "log10_prefactor": 12.4}, {"step": "SiBr* + Br* → SiBr2*", "times": "2", "rev-vdW-DF2": [0.82, 1.05, 1.5, 3.5, 4.8], "r²SCAN+rVV10": [0.84, 1.22, -0.3, 2.0, 3.6], "optB88-vdW": [0.7, 0.91, 3.0, 4.7, 5.9], "RPBE": [0.67, 1.14, 0.5, 2.7, 4.1], "bonds_at_the_saddle": "Si–Br 2.73 Å", "log10_prefactor": 12.7}, {"step": "SiBr2* → SiBr2(g)", "times": "2", "rev-vdW-DF2": [2.17, 2.17, -5.1, -1.2, 1.4], "r²SCAN+rVV10": [2.56, 2.56, -9.2, -4.6, -1.5], "optB88-vdW": [2.13, 2.13, -4.6, -0.9, 1.7], "RPBE": [1.46, 1.46, 2.5, 5.0, 6.7], "log10_prefactor": 17.9}, {"step": "Ti* → Ti(s)", "reaction_energy_eV": {"rev-vdW-DF2": 0.47, "r²SCAN+rVV10": 0.6, "optB88-vdW": 0.43, "RPBE": 0.49}}, {"step": "1/2 Ti(s) + Si* → 1/2 TiSi2(s)", "times": "2", "reaction_energy_eV": {"rev-vdW-DF2": -0.81, "r²SCAN+rVV10": -0.82, "optB88-vdW": -0.71, "RPBE": -0.78}}]}, {"dose": "SiH4", "sum": "4 SiH4(g) → 8 H2(g) + 4 Si*", "steps": [{"step": "SiH4(g) → SiH4*", "times": "4", "rev-vdW-DF2": [-0.22, 0.0, 5.0, 4.8, 4.7], "r²SCAN+rVV10": [-0.21, 0.0, 4.9, 4.8, 4.7], "optB88-vdW": [-0.21, 0.0, 4.9, 4.7, 4.6], "RPBE": [0.32, 0.32, -0.7, 0.1, 0.7]}, {"step": "SiH4* → SiH3* + H*", "times": "4", "rev-vdW-DF2": [-1.15, 0.08, 12.1, 12.1, 12.1], "r²SCAN+rVV10": [-1.35, 0.06, 12.3, 12.3, 12.3], "optB88-vdW": [-1.08, 0.15, 11.4, 11.5, 11.6], "RPBE": [-1.04, 0.13, 11.5, 11.7, 11.8], "bonds_at_the_saddle": "Si–H 1.80 Å", "log10_prefactor": 12.8}, {"step": "SiH3* → SiH2* + H*", "times": "4", "rev-vdW-DF2": [-0.03, 0.55, 7.9, 8.8, 9.4], "r²SCAN+rVV10": [-0.17, 0.63, 7.0, 8.1, 8.9], "optB88-vdW": [0.05, 0.58, 7.6, 8.6, 9.2], "RPBE": [0.04, 0.59, 7.4, 8.4, 9.1], "bonds_at_the_saddle": "Si–H 2.31 Å", "log10_prefactor": 13.6}, {"step": "SiH2* → SiH* + H*", "times": "4", "rev-vdW-DF2": [-0.49, 0.2, 11.7, 12.0, 12.3], "r²SCAN+rVV10": [-0.51, 0.33, 10.4, 10.9, 11.3], "optB88-vdW": [-0.42, 0.29, 10.8, 11.3, 11.6], "RPBE": [-0.53, 0.17, 12.0, 12.3, 12.5], "bonds_at_the_saddle": "Si–H 2.15 Å", "log10_prefactor": 13.8}, {"step": "SiH* → Si* + H*", "times": "4", "rev-vdW-DF2": [0.02, 0.42, 8.8, 9.5, 10.0], "r²SCAN+rVV10": [-0.03, 0.46, 8.4, 9.2, 9.7], "optB88-vdW": [-0.03, 0.39, 9.2, 9.8, 10.2], "RPBE": [0.08, 0.49, 8.1, 8.9, 9.5], "bonds_at_the_saddle": "Si–H 2.14 Å", "log10_prefactor": 13.2}, {"step": "2 H* → H2*", "times": "8", "note": "Its top is the highest of several saddles.", "rev-vdW-DF2": [0.77, 0.95, 3.6, 5.5, 6.8], "r²SCAN+rVV10": [0.99, 1.16, 1.5, 3.7, 5.3], "optB88-vdW": [0.72, 0.92, 4.0, 5.9, 7.1], "RPBE": [0.57, 0.84, 4.9, 6.5, 7.7], "bonds_at_the_saddle": "H–H 0.77 Å", "log10_prefactor": 13.9}, {"step": "H2* → H2(g)", "times": "8", "rev-vdW-DF2": [0.05, 0.05, 11.1, 11.0, 11.0], "r²SCAN+rVV10": [0.04, 0.04, 11.2, 11.1, 11.0], "optB88-vdW": [0.06, 0.06, 11.0, 10.9, 10.9], "RPBE": [-0.01, 0.0, 11.7, 11.5, 11.4], "log10_prefactor": 11.5}]}]}, "competing_reactions": {"fastest_steps_of_each_reactant_and_ligand": {"TiBr4*": [{"step": "TiBr4* → TiBr4(g)", "rev-vdW-DF2": [0.54, 0.54, 11.5, 12.3, 12.8], "r²SCAN+rVV10": [0.53, 0.53, 11.5, 12.3, 12.8], "optB88-vdW": [0.66, 0.66, 10.1, 11.2, 11.9], "RPBE": [-0.25, 0.0, 13.0, 13.1, 13.1], "log10_prefactor": 17.0}, {"step": "TiBr4* → TiBr3* + Br*", "values": "as above"}, {"step": "TiBr4* + Si* → TiBr3* + SiBr*", "note": "Its top isn't a converged saddle, but is held where a learned potential's was.", "rev-vdW-DF2": [-1.34, 0.16, 10.3, 10.6, 10.8], "r²SCAN+rVV10": [-1.47, 0.2, 9.9, 10.3, 10.5], "optB88-vdW": [-1.14, 0.27, 9.2, 9.7, 10.0], "RPBE": [-0.56, 0.27, 9.1, 9.7, 10.0], "log10_prefactor": 12.1}], "SiH4*": [{"step": "SiH4* → SiH4(g)", "rev-vdW-DF2": [0.22, 0.22, 13.0, 13.1, 13.1], "r²SCAN+rVV10": [0.21, 0.21, 13.0, 13.1, 13.1], "optB88-vdW": [0.21, 0.21, 13.0, 13.1, 13.1], "RPBE": [-0.32, 0.0, 13.0, 13.1, 13.1], "log10_prefactor": 15.0}, {"step": "SiH4* → SiH3* + H*", "values": "as above"}, {"step": "SiH4* + Br* → SiH3* + HBr*", "note": "Its top is the highest of several saddles.", "rev-vdW-DF2": [0.6, 0.88, 4.1, 5.5, 6.5], "r²SCAN+rVV10": [0.61, 0.9, 3.8, 5.3, 6.4], "optB88-vdW": [0.63, 0.96, 3.2, 4.8, 5.9], "RPBE": [0.39, 0.81, 4.8, 6.1, 7.1], "bonds_at_the_saddle": "Si–H 2.13 Å, H–Br 1.74 Å", "log10_prefactor": 13.3}], "H2*": [{"step": "H2* → H2(g)", "values": "as above"}, {"step": "H2* → 2 H*", "note": "Its top is the highest of several saddles.", "rev-vdW-DF2": [-0.77, 0.18, 8.2, 8.5, 8.7], "r²SCAN+rVV10": [-0.99, 0.16, 8.4, 8.7, 8.9], "optB88-vdW": [-0.72, 0.2, 8.0, 8.4, 8.6], "RPBE": [-0.57, 0.27, 7.2, 7.7, 8.1], "bonds_at_the_saddle": "H–H 0.77 Å", "log10_prefactor": 10.1}, {"step": "H2* + Br* → HBr* + H*", "rev-vdW-DF2": [0.98, 1.41, -5.0, -2.5, -0.7], "r²SCAN+rVV10": [0.97, 1.47, -5.6, -3.0, -1.1], "optB88-vdW": [0.99, 1.44, -5.3, -2.8, -1.0], "RPBE": [0.85, 1.48, -5.7, -3.1, -1.2], "bonds_at_the_saddle": "H–H 0.88 Å, H–Br 1.86 Å", "log10_prefactor": 9.9}]}, "the_precursor_alone": {"about": "One dose and purge of the precursor on the clean face at 400 °C, in rev-vdW-DF2's simulation.", "gases_given_off_less_taken_up_per_nm2": {"TiBr4(g)": -1.8, "TiBr3(g)": 1.2, "SiBr2(g)": 0.012}, "left_on_each_nm2": {"Si*": 3.8, "Br*": 3.5, "TiBr*": 0.15}, "one_of_its_routes": "TiBr4(g) → TiBr3(g) + Br*", "steps": [{"step": "TiBr4(g) → TiBr4*", "values": "as above"}, {"step": "TiBr4* → TiBr3* + Br*", "values": "as above"}, {"step": "TiBr3* → TiBr3(g)", "rev-vdW-DF2": [2.66, 2.66, -8.8, -4.1, -0.8], "r²SCAN+rVV10": [2.61, 2.61, -8.3, -3.6, -0.4], "optB88-vdW": [2.64, 2.64, -8.6, -3.9, -0.7], "RPBE": [1.04, 1.04, 8.5, 10.2, 11.4], "log10_prefactor": 19.3}]}, "by_thermodynamics": {"about": "Each reactant's most favourable overall reaction by itself or with the film, whatever its rate, among the calculated solids and this network's gases, by rev-vdW-DF2's free energy at 300 °C.", "TiBr4": "none", "SiH4": {"reaction": "SiH4(g) → Si(s) + 2 H2(g)", "electronic energy, and free energy at 200, 300 and 400 °C with each gas at 1 bar, in eV": {"rev-vdW-DF2": [-0.24, -0.74, -0.84, -0.94], "r²SCAN+rVV10": [-0.18, -0.69, -0.78, -0.88], "optB88-vdW": [-0.2, -0.7, -0.8, -0.9], "RPBE": [0.0, -0.51, -0.6, -0.7]}, "agreement": "The functionals agree on the sign at 300 °C, where they differ by up to 0.24 eV, or 32% of its mean size."}, "H2": "none"}, "decomposition_in_the_gas": {"method": "Single points in Gaussian bases in our DFT code, on PBE0-D3(BJ) structures, for the single steps that a search with the learned potential OrbMol-v2 found likeliest. Saddles have transition-state theory's rates, and bonds that break without one a ceiling, from rejoining at every collision. The rates are for 10 Pa of the vapour in 100 Pa of N2, and are forward ones alone, so less is lost where the products rejoin. Surfaces, chains and routes of several steps aren't counted, and can be far faster. Against 5 measured rates of silanes' and aluminium alkyls' eliminations at high pressure, the rates were off by a mean factor of 18.1 in ωB97M-V, 19.8 in PBE0-D3(BJ) and 86.0 in r²SCAN-D4. As free-energy barriers, in ωB97M-V, 8 differences between them of over 0.2 eV (0.68 on average) were 29% off, and 100% had the right sign. So ωB97M-V missed our pass mark (tenfold, with differences under 50% off and 85% right in sign). No transition metal's rate was checked, nor the slowing at low pressure. These rates aren't in the simulation.", "TiBr4": {"fastest_at_400_°C": "TiBr4 → TiBr3 + Br", "doubts": ["Some of these results are doubtful; see the notes after them."], "log10 of a ceiling on the calculated channels' forward rate per second at 200, 300 and 400 °C": {"ωB97M-V": [-13.8, -9.1, -5.9], "PBE0-D3(BJ)": [-16.9, -11.6, -7.9], "r²SCAN-D4": [-20.5, -14.4, -10.3], "ωB97M(2)": [-18.9, -13.2, -9.3], "CCSD(T)": [-18.2, -12.6, -8.8]}, "notes_on_the_results": {"doubts": ["ωB97M-V's energy of TiBr4 → TiBr3 + Br is 44 kJ/mol below CCSD(T)'s 334 (both electronic), so the main value is unsure."]}}, "SiH4": {"fastest_at_400_°C": "SiH4 → SiH2 + H2", "doubts": ["This molecule is one of the check's. At 837 °C and high pressure, ωB97M-V's rate for single molecules is 7.4 times too slow."], "log10 of the calculated channels' forward rate per second at 200, 300 and 400 °C": {"ωB97M-V": [-13.9, -9.4, -6.3], "PBE0-D3(BJ)": [-14.8, -10.2, -6.9], "r²SCAN-D4": [-15.2, -10.5, -7.2], "ωB97M(2)": [-14.9, -10.2, -7.0], "CCSD(T)": [-14.4, -9.8, -6.7]}}, "H2": {"fastest_at_400_°C": "H2 → 2 H", "log10 of a ceiling on the calculated channels' forward rate per second at 200, 300 and 400 °C": {"ωB97M-V": [-39.8, -31.6, -25.8], "PBE0-D3(BJ)": [-38.0, -30.1, -24.5], "r²SCAN-D4": [-39.4, -31.3, -25.6], "ωB97M(2)": [-39.8, -31.6, -25.8], "CCSD(T)": [-40.2, -31.9, -26.1]}}}}, "simulated_growth": {"about": "Simulated every 25 °C. Growth is the metal's atoms a nm² in the last cycle, and counts from 0.15. It's unlimited, as in chemical vapour deposition, if it's over 30 or if a dose of the precursor by itself still deposits over a quarter as much after 200 to 1,900 s of it, on the shared steps, which lack any traps or routes that this cycle's add. That deposit may then still be changing, by tenfold or more. What one reactant deposits otherwise is named at about that share, and etching is a net loss of the metal. Such rates assume an endless supply of gas. Self-limited growth needn't be saturated, since the cycle may clear the residues that stop a reactant by itself. A window is where growth is self-limited, the metal's share of the deposit is within 9 at.% of the film's, the precursor doesn't go on depositing with its residues, and no foreign solid is named. One is named only if it's favoured at the end of every dose (in unlimited growth, of the precursor's), among the elements and the incomplete set of compounds, nearly all binary, that were calculated. The face also has to hold over one atom a nm² of each of its foreign elements, even if only in whole ligands, so a solid may be favoured within a window too. Of several, the one that gains most for each of its atoms is named, though another may be more stable. All four functionals put every checked deposition from a halide, a carbonyl or RuO4 too far uphill, by about half of its enthalpy's mean size, so a lack of growth, or etching, may be false even where they agree.", "rev-vdW-DF2": {"°C": [100, 150, 200, 250, 300, 350, 400], "Ti in a cycle": [0, 0, 0.035, 0.26, 0.94, 1.4, 1.9], "Si in a cycle": [0, 0, 0.07, 0.52, 1.9, 2.8, 3.8], "Ti from the precursor alone": [0.011, 0, 0, 0, -0.0072, -0.012, "etches all within reach"], "at_225_°C_where_the_cycles_give_no_growth": {"left_on_each_nm2": {"Si*": 14, "Br*": 5.3, "SiBr*": 0.2}, "most_limiting_step": "SiBr2* → SiBr2(g), in the dose and purge of SiH4. Its barrier on the bare face is 2.17 eV. Made ten times faster both ways, it raises the growth a few cycles later from 0.12 to 0.22, the most of 11 tried that pile up no residue. Over the last 20 of 200 more cycles the mean growth is 0.22 with that haste, and 0.12 without."}}, "r²SCAN+rVV10": {"°C": [100, 150, 200, 250, 300, 350, 400], "Ti in a cycle": [0, 0, 0, 0.019, 0.15, 0.54, 0.95], "Si in a cycle": [0, 0, 0, 0.039, 0.3, 1.1, 1.9], "Ti from the precursor alone": [0, 0.012, 0, -0.019, -0.022, "etches all within reach", "etches all within reach"], "at_300_°C_where_the_cycles_give_no_growth": {"left_on_each_nm2": {"Si*": 14, "Br*": 5.2, "SiBr*": 0.13}, "most_limiting_step": "SiBr2* → SiBr2(g), in the dose and purge of SiH4. Its barrier on the bare face is 2.56 eV. Made ten times faster both ways, it raises the growth a few cycles later from 0.15 to 0.29, the most of 12 tried that pile up no residue. Over the last 20 of 200 more cycles the mean growth is 0.29 with that haste, and 0.15 without."}}, "optB88-vdW": {"°C": [100, 150, 200, 250, 300, 350, 400], "Ti in a cycle": [0, 0, 0.03, 0.22, 0.53, 0.83, 1.6], "Si in a cycle": [0.0057, 0, 0.059, 0.44, 1.1, 1.7, 3.3], "Ti from the precursor alone": [0, 0, 0, 0, -0.012, "etches all within reach", "etches all within reach"], "still_changing_in_the_last_cycle": "100 °C", "at_225_°C_where_the_cycles_give_no_growth": {"left_on_each_nm2": {"Si*": 14, "Br*": 5.3, "SiBr*": 0.083}, "most_limiting_step": "SiBr2* → SiBr2(g), in the dose and purge of SiH4. Its barrier on the bare face is 2.13 eV. Made ten times faster both ways, it raises the growth a few cycles later from 0.11 to 0.2, the most of 10 tried that pile up no residue. Over the last 20 of 200 more cycles the mean growth is 0.2 with that haste, and 0.11 without."}}, "RPBE": {"outcomes": {"50 to 650 °C": "no growth of TiSi2"}, "°C": [100, 150, 200, 250, 300, 350, 400], "Ti in a cycle": [0, 0, 0, 0, 0, 0, 0], "Si in a cycle": [0, 0, 0, 0, 0.017, 0, 0], "Ti from the precursor alone": [0, 0, 0, 0, 0, 0, 0], "at_400_°C_where_the_cycles_give_no_growth": {"left_on_each_nm2": {"Si*": 9.9}, "most_limiting_step": "TiBr4* → TiBr3* + Br*, in the dose and purge of TiBr4. Its barrier on the bare face is 0.31 eV. Made ten times faster both ways, it raises the growth a few cycles later from 0.00018 to 0.0018, the most of 13 tried that pile up no residue. Over the last 20 of 200 more cycles the mean growth is 0.0018 with that haste, and 0.00018 without."}}, "rev-vdW-DF2, if every adsorbate crowds every other": {"50 to 325 °C": "no growth of TiSi2", "425 to 650 °C": "no growth of TiSi2"}}, "one_simulated_cycle": {"about": "Cycle 4 of rev-vdW-DF2's simulation at 325 °C, on each nm². Only the largest amounts are given.", "doses": [{"dose": "TiBr4", "gases_given_off_less_taken_up": {"TiBr4(g)": -1.4, "SiBr2(g)": 1.0, "TiBr3(g)": 0.011}, "left_after_its_purge": {"Si*": 9.1, "Br*": 5.1, "SiBr*": 1.9}, "change_in_solids": {"TiSi2(s)": 1.4}}, {"dose": "SiH4", "gases_given_off_less_taken_up": {"H2(g)": 11, "SiH4(g)": -5.3, "SiBr2(g)": 1.6, "TiBr4(g)": 0.008}, "left_after_its_purge": {"Si*": 15, "Br*": 3.8}, "change_in_solids": {}}, {"dose": "H2", "gases_given_off_less_taken_up": {"HBr(g)": 0.23, "H2(g)": -0.11, "SiBr2(g)": 0.0078}, "left_after_its_purge": {"Si*": 15, "Br*": 3.6}, "change_in_solids": {}}]}, "simulated_window_up_to_400_°C": {"rev-vdW-DF2": "250 to 400 °C", "r²SCAN+rVV10": "325 to 400 °C", "optB88-vdW": "250 to 400 °C", "RPBE": "none", "agreement": "The functionals disagree on whether there is one.", "rev-vdW-DF2, if every adsorbate crowds every other": "350 to 400 °C", "rev-vdW-DF2, if a metal atom can join or leave the film with one halogen, as at a kink": "250 to 400 °C"}}